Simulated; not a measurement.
{"formula": "YIrP", "space_group": "P6_3/mmc", "property": "plasma frequency and Fermi velocity", "method": {"name": "r²SCAN", "program": "The DFT code and BoltzTraP2 26.3.1", "known_error": "In our tests on 28 metals, its plasma frequencies missed the measured ones by 13% in the median and were mostly too high, most of all in the magnets Fe and FeSn, at 1.7 and 2.6 times the measured."}, "notes": ["BoltzTraP2 interpolated the bands from 2400 irreducible k-points. The sums over the Fermi surface are at 300 K, without spin–orbit coupling. The plasma frequency is Drude's, unscreened. All electrons are taken to have one mean free path λ, which isn't calculated. Correlations that make electrons heavier are left out."], "caution": "The crystal's structure or ground state is in some doubt; see the notes after the results.", "structure": {"cell": {"a": 3.988, "c": 8.223}, "sites": [["Y", "2a", 0, 0, 0], ["Ir", "2c", "1/3", "2/3", 0.25], ["P", "2d", "1/3", "2/3", 0.75]], "relaxed_in": "r²SCAN", "starting_structure": "a calculated one from the Alexandria database"}, "values": {"plasma_frequency_eV": 5.6, "rms_fermi_velocity_1e5_m_per_s": 6.4, "resistivity_times_mean_free_path_1e-16_ohm_m2": 10.7, "lowest_plasma_frequency_eV": 3.16, "highest_plasma_frequency_eV": 6.48, "resistivity_times_mean_free_path_along_best_axis_1e-16_ohm_m2": 8.22, "resistivity_times_mean_free_path_along_worst_axis_1e-16_ohm_m2": 26.5}, "ground_state": {"method": "r²SCAN", "program": "dft", "energy_above_hull_meV_per_atom": 41, "magnetic_order": "none"}, "notes_on_the_results": {"notes": ["The plasma frequency is 6.48 eV in the ab plane and 3.16 along c, with a root mean square of 5.60. On their own k-mesh, these sums have 0.55 states per eV and atom at the Fermi level.", "The resistivity times λ is 8.22 × 10⁻¹⁶ Ω m² in the ab plane and 26.5 along c, with a harmonic mean of 10.7.", "The remaining notes are on the crystal's structure and ground state.", "The crystal lies 41 meV per atom above another structure of this formula, one from Alexandria in space group P2_13."]}, "run_times": {"this_property": ["r²SCAN single point with band energies, 2 runs (6 atoms, 500 k-points): 13 s (bands at 76 k-points) and 14 s (bands at 165 k-points) on 4 vCPUs (Intel Xeon).", "r²SCAN single point with band energies, 8 runs (6 atoms, 500 k-points): from 5 s (bands at 320 k-points) to 14 s (bands at 972 k-points) on 16 vCPUs, summing to 66 s.", "BoltzTraP2, band interpolation and Boltzmann transport, 5 runs (6 atoms, 5 bands): from 8 s (336 irreducible k-points) to 64 s (2,400 irreducible k-points) on 4 vCPUs (AMD EPYC), summing to 1.8 min.", "Together these used 26 vCPU-minutes."]}}